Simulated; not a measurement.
{"formula": "CaY2S4", "space_group": "Pnma", "property": "band gap under pressure", "method": {"name": "r²SCAN, from cells of slightly less and more volume with the shape and atoms relaxed, at 0 K", "program": "dft", "known_error": "In our tests of r²SCAN on nine mostly stiff crystals without moments, the gap's dE/d ln V was on average 1.0 eV from the measured one and its dE/dP 7 meV per GPa, though a soft crystal's error per GPa can be many times that."}, "notes": ["The remaining notes are on the crystal's structure and ground state.", "The gap in r²SCAN is typically 20 to 30% too narrow, by our tests."], "caution": "The crystal's structure or ground state is in some doubt; see the notes after the results.", "values": {"gap_slope_with_pressure_meV_per_GPa": -46.0, "gap_slope_with_log_volume_eV": 3.05, "least_direct_gap_slope_with_log_volume_eV": 3.05, "hydrostatic_bulk_modulus_GPa": 66.3}, "structure": {"cell": {"a": 12.997, "b": 3.898, "c": 13.133}, "sites": [["Ca", "4c", 0.1298, 0.25, 0.0819], ["Y", "4c", 0.3541, 0.25, 0.2967], ["Y", "4c", 0.3917, 0.25, 0.9168], ["S", "4c", 0.0288, 0.25, 0.8824], ["S", "4c", 0.2442, 0.25, 0.4744], ["S", "4c", 0.2821, 0.25, 0.737], ["S", "4c", 0.4672, 0.25, 0.1173]], "relaxed_in": "r²SCAN", "starting_structure": "a calculated one from the Materials Project"}, "ground_state": {"method": "r²SCAN", "program": "dft", "energy_above_hull_meV_per_atom": 0, "band_gap_eV": 1.93, "magnetic_order": "none"}, "notes_on_the_results": {"notes": ["With 2% less and more volume (steps of 0.02 in ln V), and the shape and atoms relaxed, the pressure changes by +1.38 and −1.27 GPa, which is a bulk modulus of 66.3 GPa. Each 1% of volume changes a by 0.32%, b by 0.30% and c by 0.38%.", "The r²SCAN gap changes by −62 meV when squeezed and by +60 meV when stretched, so dE/d ln V is 3.05 eV and dE/dP is −46.0 meV per GPa.", "The gap stays direct, so the least direct gap has nearly the same slope.", "The remaining notes are on the crystal's structure and ground state.", "Learned potentials relaxed some other structures of this formula and put them higher, and DFT didn't calculate them, so one may still be lower."]}, "run_times": {"this_property": ["r²SCAN relaxation in a fixed cell, 6 runs (28 atoms, 56 k-points): from 25 s (3 steps) to 38 s (4 steps) on 16 vCPUs (AMD EPYC), summing to 3.2 min.", "r²SCAN single point with band energies, 3 runs (28 atoms, bands at 14 k-points): from 11 s (20 k-points) to 12 s (12 k-points) on 16 vCPUs (AMD EPYC), summing to 35 s.", "Together these used 60 vCPU-minutes."]}}